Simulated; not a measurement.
{"material": "Pd(001) on BeO(10−10) (wurtzite structure)", "family": "metal films on oxides and halides", "design": {"metal": "Pd(001)", "substrate": "BeO(10-10)"}, "interface": "Pd(001) on BeO(10−10) (wurtzite structure)", "metal_structure": "fcc", "model": "A clean film on a clean face, at 0 K. It is strained to a common cell with at least six of its atoms to a layer, and never to a smaller one or a multiple of that, even where the two lattices match, so it usually meets the face at many different sites. The work of adhesion is the work to part them, or twice the metal's surface energy if that is less. The contact angle follows from it by the Young–Dupré equation.", "method": "r²SCAN+rVV10 with PAW at 450 eV, in the DFT code. The learned potential PET-MAD searched for the face's reconstruction and the film's placing, and DFT relaxed the lowest that it found, with the ceramic's lower half held and the film's outer layers rigid. There is no dipole correction. Each material's crystal and surface energy, and an insulator's band edges, were calculated once beforehand, and aren't among this design's timed runs.", "check_against_measurements": {"summary": "The work of adhesion was compared with published wetting, mostly read at second hand (Harding 1970, Ogino 1973, Li 1992, Gladkikh 2015, and others). Nearly all is of liquid drops, whose works were divided by 0.78, the median ratio of the liquids' measured tensions to the calculated surface energies. On 46 pairs, changes were 0.73 J/m² off, against 0.84 for predicting none, but changes of substrate alone were no better than predicting none, and Fe, Co and Ni on silica came out about 1 J/m² too low. So the least change is supported only for a change of metal. A single contact angle, fitted to all pairs, does better, at 0.60. Pairs that reacted in the laboratory were left out, though some are allowed here, such as Ti on MgO. The angle was not scored, and the height and the barrier are unchecked. Three pairs that were found later, on Y₂O₃ and BaTiO₃, were missed by 0.4 to 0.6 J/m², and leave those figures nearly as they are. Only 16 of the listed crystals were compared, so the rest are unchecked, as are films of Sb, Bi and compounds.", "properties": {"work of adhesion": {"bar": "missed, with an error in a change of 0.73 J/m² where at most 0.45 was allowed, and 73% of signs right where 80% were needed", "least_change_taken_as_resolved": "0.8 J/m²"}}, "failed": {"a work of adhesion's change between two substrates": "an error in a change of 0.68 J/m², against a bar of 0.45 and 0.60 for predicting no change"}}, "work_of_adhesion_J_per_m2": 0.95, "work_to_part_J_per_m2": 0.95, "work_to_part_before_sides_relax_J_per_m2": 1.18, "work_to_part_by_PET_MAD_J_per_m2": 0.58, "given_back_as_sides_relax_J_per_m2": {"film": 0.03, "ceramic": 0.2}, "contact_angle_degrees": 123, "metal_surface_energy_J_per_m2": 2.1, "ceramic_surface_energy_mean_of_both_faces_J_per_m2": 1.71, "first_layer_above_highest_ceramic_atom_angstrom": 2.25, "first_layer_to_nearest_ceramic_atom": {"Pd–Be": {"least_angstrom": 2.42, "mean_angstrom": 2.71, "film_atoms": 12, "film_atoms_near_the_least": 8, "near_means_within_angstrom": 0.35}, "Pd–O": {"least_angstrom": 2.24, "mean_angstrom": 2.63, "film_atoms": 12, "film_atoms_near_the_least": 5, "near_means_within_angstrom": 0.35}}, "in_the_top_angstrom_of_a_cell_of_the_bare_face": "2 O and 2 Be", "area_angstrom2": 93.8, "film_principal_strains": [0.0606, -0.0271], "angle_as_laid_between_film_shortest_in_plane_bond_and_face_shortest_repeat_degrees": 22.1, "k_mesh": [3, 3, 1], "electron_barrier_with_HSE06_edges_eV": 5.72, "ceramic_HSE06_gap_on_its_mesh_eV": 9.63, "barrier_range_over_the_middle_atoms_eV": 0.54, "barrier_definition": "The bulk's HSE06 conduction edge, lined up on the electrostatic potential at the slab's middle atoms, less the slab's r²SCAN+rVV10 Fermi level. The range is the span of those atoms' line-ups. That span is between single sites of a thin, relaxed slab, and isn't the mean's error. In 173 test designs the innermost atoms alone moved the mean by at most about 0.25 eV.", "bulk_HSE06_and_r2SCAN_edges_seconds_on_16_CPUs": 11, "structure_relaxed_by_PET_MAD": {"cell_angstrom": [[0.0, 8.725, 0.0], [-10.747, -4.362, 0.0], [0.0, 0.0, 26.728]], "elements": ["Be", "Be", "Be", "Be", "Be", "Be", "Be", "Be", "O", "O", "O", "O", "O", "O", "O", "O", "Be", "Be", "Be", "Be", "Be", "Be", "Be", "Be", "O", "O", "O", "O", "O", "O", "O", "O", "Be", "Be", "Be", "Be", "Be", "Be", "Be", "Be", "O", "O", "O", "O", "O", "O", "O", "O", "Be", "Be", "Be", "Be", "Be", "Be", "Be", "Be", "O", "O", "O", "O", "O", "O", "O", "O", "Be", "Be", "Be", "Be", "Be", "Be", "Be", "Be", "O", "O", "O", "O", "O", "O", "O", "O", "Be", "Be", "Be", "Be", "Be", "Be", "Be", "Be", "O", "O", "O", "O", "O", "O", "O", "O", "Be", "Be", "Be", "Be", "Be", "Be", "Be", "Be", "O", "O", "O", "O", "O", "O", "O", "O", "Be", "Be", "Be", "Be", "Be", "Be", "Be", "Be", "O", "O", "O", "O", "O", "O", "O", "O", "Pd", "Pd", "Pd", "Pd", "Pd", "Pd", "Pd", "Pd", "Pd", "Pd", "Pd", "Pd", "Pd", "Pd", "Pd", "Pd", "Pd", "Pd", "Pd", "Pd", "Pd", "Pd", "Pd", "Pd", "Pd", "Pd", "Pd", "Pd", "Pd", "Pd", "Pd", "Pd", "Pd", "Pd", "Pd", "Pd", "Pd", "Pd", "Pd", "Pd", "Pd", "Pd", "Pd", "Pd", "Pd", "Pd", "Pd", "Pd"], "positions_angstrom": [[-5.374, -0.842, 5.75], [-5.374, 3.52, 5.75], [-2.687, -0.842, 5.75], [-2.687, 3.52, 5.75], [-0.0, 7.883, 5.75], [-0.0, 3.52, 5.75], [-8.06, 3.52, 5.75], [-8.06, -0.842, 5.75], [-5.374, 2.053, 5.5], [-5.374, 6.415, 5.5], [-2.688, 2.053, 5.5], [-2.688, 6.415, 5.5], [-0.001, 2.053, 5.5], [-0.001, 6.415, 5.5], [-8.061, -2.309, 5.5], [-8.061, 2.053, 5.5], [-6.717, 1.495, 6.079], [-6.717, 5.857, 6.079], [-4.031, 1.495, 6.079], [-4.031, 5.857, 6.079], [-1.344, 1.495, 6.079], [-1.344, 5.857, 6.079], [-9.404, -2.868, 6.079], [-9.404, 1.495, 6.079], [-6.718, 4.211, 6.15], [-6.718, -0.152, 6.15], [-4.031, 4.211, 6.15], [-4.031, -0.152, 6.15], [-1.344, 4.211, 6.15], [-1.344, -0.152, 6.15], [-9.404, -0.152, 6.15], [-9.404, 4.211, 6.15], [-6.717, 0.046, 7.84], [-6.717, 4.408, 7.84], [-4.03, 0.046, 7.84], [-4.03, 4.408, 7.84], [-1.344, 0.046, 7.84], [-1.344, 4.408, 7.84], [-9.404, 4.408, 7.84], [-9.404, 0.046, 7.84], [-6.717, 1.653, 7.819], [-6.717, -2.709, 7.819], [-4.03, 1.653, 7.819], [-4.03, 6.016, 7.819], [-1.344, 1.653, 7.819], [-1.344, 6.016, 7.819], [-9.404, -2.709, 7.819], [-9.404, 1.653, 7.819], [-5.373, 2.186, 8.544], [-5.373, -2.176, 8.544], [-2.687, 2.186, 8.544], [-2.687, 6.549, 8.544], [-0.0, 2.186, 8.544], [-0.0, 6.549, 8.544], [-8.06, -2.176, 8.544], [-8.06, 2.186, 8.544], [-5.373, 3.834, 8.544], [-5.373, -0.528, 8.544], [-2.687, 3.834, 8.544], [-2.687, -0.528, 8.544], [-0.0, 3.834, 8.544], [-0.0, 8.196, 8.544], [-8.06, -0.528, 8.544], [-8.06, 3.834, 8.544], [-5.372, 0.01, 10.134], [-5.373, 4.373, 10.126], [-2.686, 0.01, 10.132], [-2.687, 4.372, 10.129], [0.002, 0.011, 10.127], [-0.003, 4.371, 10.133], [-8.06, 4.372, 10.126], [-8.06, 0.01, 10.132], [-5.372, 1.645, 10.138], [-5.372, 6.012, 10.141], [-2.683, 1.646, 10.135], [-2.688, 6.011, 10.141], [0.002, 1.65, 10.141], [-0.001, 6.008, 10.136], [-8.058, -2.713, 10.143], [-8.061, 1.645, 10.133], [-6.72, 2.21, 10.824], [-6.714, -2.15, 10.839], [-4.025, 2.21, 10.826], [-4.033, 6.577, 10.836], [-1.344, 2.213, 10.835], [-1.342, 6.575, 10.826], [-9.402, -2.148, 10.836], [-9.403, 2.208, 10.826], [-6.714, 3.828, 10.843], [-6.716, -0.526, 10.872], [-4.03, 3.831, 10.852], [-4.027, -0.529, 10.872], [-1.347, 3.833, 10.866], [-1.339, -0.53, 10.86], [-9.403, -0.526, 10.867], [-9.404, 3.827, 10.847], [-6.709, -0.684, 12.56], [-6.722, 3.683, 12.525], [-4.017, -0.688, 12.568], [-4.042, 3.673, 12.533], [-1.328, 8.04, 12.542], [-1.352, 3.67, 12.562], [-9.393, 3.68, 12.531], [-9.414, -0.685, 12.555], [-6.726, 2.031, 12.517], [-6.707, -2.316, 12.54], [-4.022, 2.031, 12.515], [-4.032, 6.399, 12.544], [-1.345, 2.033, 12.53], [-1.341, 6.395, 12.522], [-9.399, -2.317, 12.533], [-9.407, 2.031, 12.525], [-5.37, 1.408, 13.002], [-5.375, 5.737, 13.07], [-2.684, 1.384, 13.056], [-2.685, 5.748, 13.015], [-10.742, -2.964, 13.036], [-10.746, 1.38, 13.029], [-8.056, -2.976, 13.026], [-8.063, 1.41, 13.075], [-5.382, 4.218, 13.171], [-5.366, -0.109, 13.192], [-2.703, 4.238, 13.186], [-2.666, -0.144, 13.201], [-0.012, 4.226, 13.196], [0.018, 8.606, 13.18], [-8.061, -0.126, 13.202], [-8.056, 4.241, 13.142], [-2.724, 10.399, 15.524], [-1.972, 7.816, 15.421], [-0.871, 14.049, 15.476], [-5.373, 9.282, 15.407], [-4.595, 6.702, 15.495], [-3.582, 12.936, 15.439], [-8.129, 8.157, 15.399], [-7.206, 5.638, 15.486], [-6.33, 11.816, 15.442], [-0.071, 11.446, 15.449], [-9.899, 4.528, 15.417], [-8.961, 10.717, 15.483], [-1.836, 12.197, 17.391], [-0.923, 9.647, 17.368], [-0.087, 7.105, 17.356], [-4.548, 11.086, 17.365], [-3.65, 8.552, 17.403], [-2.722, 6.018, 17.374], [-7.179, 10.01, 17.361], [-6.355, 7.449, 17.379], [-5.389, 4.899, 17.375], [-9.871, 8.923, 17.388], [-9.016, 6.372, 17.357], [-8.129, 3.826, 17.372], [-2.736, 10.372, 19.282], [-1.84, 7.827, 19.282], [-0.944, 14.007, 19.282], [-5.422, 9.281, 19.282], [-4.527, 6.736, 19.282], [-3.631, 12.916, 19.282], [-8.109, 8.19, 19.282], [-7.213, 5.646, 19.282], [-6.318, 11.826, 19.282], [-0.049, 11.462, 19.282], [-9.9, 4.555, 19.282], [-9.004, 10.735, 19.282], [-1.84, 12.189, 21.228], [-0.944, 9.644, 21.228], [-0.049, 7.1, 21.228], [-4.527, 11.099, 21.228], [-3.631, 8.554, 21.228], [-2.736, 6.009, 21.228], [-7.213, 10.008, 21.228], [-6.318, 7.463, 21.228], [-5.422, 4.918, 21.228], [-9.9, 8.917, 21.228], [-9.004, 6.373, 21.228], [-8.109, 3.828, 21.228]]}, "structure_relaxed_by_DFT": {"cell_angstrom": [[0.0, 8.725, 0.0], [-10.747, -4.362, 0.0], [0.0, 0.0, 26.728]], "elements": ["Be", "Be", "Be", "Be", "Be", "Be", "Be", "Be", "O", "O", "O", "O", "O", "O", "O", "O", "Be", "Be", "Be", "Be", "Be", "Be", "Be", "Be", "O", "O", "O", "O", "O", "O", "O", "O", "Be", "Be", "Be", "Be", "Be", "Be", "Be", "Be", "O", "O", "O", "O", "O", "O", "O", "O", "Be", "Be", "Be", "Be", "Be", "Be", "Be", "Be", "O", "O", "O", "O", "O", "O", "O", "O", "Be", "Be", "Be", "Be", "Be", "Be", "Be", "Be", "O", "O", "O", "O", "O", "O", "O", "O", "Be", "Be", "Be", "Be", "Be", "Be", "Be", "Be", "O", "O", "O", "O", "O", "O", "O", "O", "Be", "Be", "Be", "Be", "Be", "Be", "Be", "Be", "O", "O", "O", "O", "O", "O", "O", "O", "Be", "Be", "Be", "Be", "Be", "Be", "Be", "Be", "O", "O", "O", "O", "O", "O", "O", "O", "Pd", "Pd", "Pd", "Pd", "Pd", "Pd", "Pd", "Pd", "Pd", "Pd", "Pd", "Pd", "Pd", "Pd", "Pd", "Pd", "Pd", "Pd", "Pd", "Pd", "Pd", "Pd", "Pd", "Pd", "Pd", "Pd", "Pd", "Pd", "Pd", "Pd", "Pd", "Pd", "Pd", "Pd", "Pd", "Pd", "Pd", "Pd", "Pd", "Pd", "Pd", "Pd", "Pd", "Pd", "Pd", "Pd", "Pd", "Pd"], "positions_angstrom": [[-5.374, -0.842, 5.75], [-5.374, 3.52, 5.75], [-2.687, -0.842, 5.75], [-2.687, 3.52, 5.75], [-0.0, 7.883, 5.75], [-0.0, 3.52, 5.75], [-8.06, 3.52, 5.75], [-8.06, -0.842, 5.75], [-5.374, 2.053, 5.5], [-5.374, 6.415, 5.5], [-2.688, 2.053, 5.5], [-2.688, 6.415, 5.5], [-0.001, 2.053, 5.5], [-0.001, 6.415, 5.5], [-8.061, -2.309, 5.5], [-8.061, 2.053, 5.5], [-6.717, 1.495, 6.079], [-6.717, 5.857, 6.079], [-4.031, 1.495, 6.079], [-4.031, 5.857, 6.079], [-1.344, 1.495, 6.079], [-1.344, 5.857, 6.079], [-9.404, -2.868, 6.079], [-9.404, 1.495, 6.079], [-6.718, 4.211, 6.15], [-6.718, -0.152, 6.15], [-4.031, 4.211, 6.15], [-4.031, -0.152, 6.15], [-1.344, 4.211, 6.15], [-1.344, -0.152, 6.15], [-9.404, -0.152, 6.15], [-9.404, 4.211, 6.15], [-6.717, 0.046, 7.84], [-6.717, 4.408, 7.84], [-4.03, 0.046, 7.84], [-4.03, 4.408, 7.84], [-1.344, 0.046, 7.84], [-1.344, 4.408, 7.84], [-9.404, 4.408, 7.84], [-9.404, 0.046, 7.84], [-6.717, 1.653, 7.819], [-6.717, -2.709, 7.819], [-4.03, 1.653, 7.819], [-4.03, 6.016, 7.819], [-1.344, 1.653, 7.819], [-1.344, 6.016, 7.819], [-9.404, -2.709, 7.819], [-9.404, 1.653, 7.819], [-5.373, 2.186, 8.544], [-5.373, -2.176, 8.544], [-2.687, 2.186, 8.544], [-2.687, 6.549, 8.544], [-0.0, 2.186, 8.544], [-0.0, 6.549, 8.544], [-8.06, -2.176, 8.544], [-8.06, 2.186, 8.544], [-5.373, 3.834, 8.544], [-5.373, -0.528, 8.544], [-2.687, 3.834, 8.544], [-2.687, -0.528, 8.544], [-0.0, 3.834, 8.544], [-0.0, 8.196, 8.544], [-8.06, -0.528, 8.544], [-8.06, 3.834, 8.544], [-5.372, 0.009, 10.137], [-5.373, 4.372, 10.13], [-2.686, 0.009, 10.136], [-2.688, 4.371, 10.133], [0.002, 0.011, 10.13], [-0.004, 4.37, 10.137], [-8.06, 4.371, 10.131], [-8.061, 0.009, 10.136], [-5.373, 1.646, 10.133], [-5.373, 6.014, 10.136], [-2.684, 1.647, 10.132], [-2.69, 6.013, 10.138], [0.001, 1.651, 10.136], [-0.004, 6.009, 10.132], [-8.059, -2.711, 10.139], [-8.063, 1.646, 10.13], [-6.721, 2.203, 10.832], [-6.713, -2.156, 10.845], [-4.026, 2.202, 10.834], [-4.035, 6.57, 10.846], [-1.344, 2.204, 10.845], [-1.343, 6.568, 10.835], [-9.404, -2.154, 10.844], [-9.406, 2.201, 10.833], [-6.715, 3.826, 10.831], [-6.716, -0.527, 10.858], [-4.03, 3.83, 10.841], [-4.028, -0.529, 10.86], [-1.349, 3.831, 10.855], [-1.338, -0.53, 10.849], [-9.405, -0.525, 10.855], [-9.406, 3.825, 10.837], [-6.71, -0.677, 12.552], [-6.722, 3.692, 12.519], [-4.019, -0.676, 12.562], [-4.044, 3.682, 12.528], [-1.324, 8.054, 12.536], [-1.359, 3.678, 12.558], [-9.394, 3.688, 12.526], [-9.416, -0.675, 12.549], [-6.729, 2.038, 12.505], [-6.705, -2.311, 12.522], [-4.023, 2.037, 12.503], [-4.035, 6.407, 12.531], [-1.346, 2.038, 12.519], [-1.342, 6.403, 12.511], [-9.403, -2.31, 12.518], [-9.41, 2.036, 12.511], [-5.374, 1.432, 13.031], [-5.378, 5.76, 13.114], [-2.685, 1.405, 13.089], [-2.688, 5.773, 13.043], [-10.744, -2.938, 13.087], [-10.748, 1.404, 13.066], [-8.056, -2.954, 13.038], [-8.068, 1.423, 13.095], [-5.383, 4.231, 13.143], [-5.368, -0.094, 13.162], [-2.709, 4.255, 13.161], [-2.664, -0.132, 13.165], [-0.018, 4.24, 13.165], [0.02, 8.619, 13.157], [-8.062, -0.116, 13.164], [-8.057, 4.258, 13.106], [-2.724, 10.389, 15.497], [-1.975, 7.795, 15.36], [-0.862, 14.05, 15.432], [-5.365, 9.282, 15.374], [-4.6, 6.684, 15.446], [-3.593, 12.919, 15.386], [-8.145, 8.169, 15.361], [-7.215, 5.649, 15.456], [-6.337, 11.808, 15.394], [-0.08, 11.432, 15.394], [-9.895, 4.537, 15.376], [-8.97, 10.73, 15.45], [-1.836, 12.202, 17.324], [-0.923, 9.64, 17.305], [-0.093, 7.109, 17.294], [-4.552, 11.089, 17.307], [-3.651, 8.542, 17.334], [-2.724, 6.011, 17.306], [-7.181, 10.006, 17.297], [-6.358, 7.458, 17.313], [-5.394, 4.898, 17.313], [-9.874, 8.918, 17.325], [-9.023, 6.373, 17.299], [-8.127, 3.828, 17.316], [-2.738, 10.371, 19.188], [-1.843, 7.826, 19.188], [-0.947, 14.006, 19.188], [-5.425, 9.28, 19.188], [-4.529, 6.736, 19.188], [-3.634, 12.916, 19.188], [-8.111, 8.19, 19.188], [-7.216, 5.645, 19.188], [-6.32, 11.825, 19.188], [-0.051, 11.461, 19.188], [-9.903, 4.554, 19.188], [-9.007, 10.734, 19.188], [-1.843, 12.188, 21.133], [-0.947, 9.644, 21.133], [-0.051, 7.099, 21.133], [-4.529, 11.098, 21.133], [-3.634, 8.553, 21.133], [-2.738, 6.008, 21.133], [-7.216, 10.007, 21.133], [-6.32, 7.462, 21.133], [-5.425, 4.918, 21.133], [-9.903, 8.917, 21.133], [-9.007, 6.372, 21.133], [-8.111, 3.827, 21.133]]}, "run_times": ["search of a film's placings with PET-MAD (176 atoms): 101 s on 16 vCPUs (AMD EPYC).", "r²SCAN+rVV10 relaxation of a slab, 5 runs (48 to 176 atoms): 104 to 410 s each on 16 vCPUs (AMD EPYC, Intel Xeon).", "r²SCAN+rVV10 levels of a slab (176 atoms): 95 s on 16 vCPUs (AMD EPYC)."]}